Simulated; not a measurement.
{"formula": "Bi3In5O12", "space_group": "Ia-3d", "property": "electric field gradients and quadrupole couplings", "method": {"name": "r²SCAN", "program": "dft", "known_error": "In our tests on 74 crystals, 83 quadrupole couplings of various elements lay typically 10% from the measured ones, and within 25% four times in five, though small ones can be far off."}, "notes": ["The gradients are for atoms at rest. Vzz is the tensor's principal value of largest size. A coupling is the size of eQVzz/h, for the isotope's tabulated quadrupole moment Q (Stone, IAEA, INDC(NDS)-0833, 2021, and for Bi arXiv:2503.19488). A site's number counts its element's sites in the structure's order. The gradients are calculated with harder PAW data than usual, which can change the gradients at elements other than Bi by about a tenth.", "Spin–orbit coupling is left out, which can move the gradients at and beside Bi and In. In our tests it moved some heavy elements' by next to nothing, and Bi's in Bi₂Se₃ by over half.", "The remaining notes are on the crystal's structure and ground state.", "With spin–orbit coupling a gap in r²SCAN is usually too narrow, so it needn't be nearer the real one than the gap without."], "caution": "The crystal's structure or ground state is in some doubt; see the notes after the results.", "structure": {"cell": {"a": 13.242}, "sites": [["Bi", "24c", 0.125, 0, 0.25], ["In", "16a", 0, 0, 0], ["In", "24d", 0.375, 0, 0.25], ["O", "96h", 0.0239, 0.0609, 0.6504]], "relaxed_in": "r²SCAN", "starting_structure": "a calculated one from the Alexandria database"}, "values": {"sites": {"Bi": {"Vzz_1e21_V_per_m2": -12.8, "asymmetry": 0.47, "Vzz_axis": "along ⟨100⟩", "isotope": "209Bi", "quadrupole_coupling_size_MHz": 130, "highest_NQR_line_MHz": 21.3}, "In1": {"Vzz_1e21_V_per_m2": -6.81, "asymmetry": 0.0, "isotope": "115In", "quadrupole_coupling_size_MHz": 127, "highest_NQR_line_MHz": 21.2}, "In2": {"Vzz_1e21_V_per_m2": -8.69, "asymmetry": 0.0, "isotope": "115In", "quadrupole_coupling_size_MHz": 162, "highest_NQR_line_MHz": 27.0}, "O": {"Vzz_1e21_V_per_m2": 3.65, "asymmetry": 0.46, "isotope": "17O", "quadrupole_coupling_size_MHz": 2.26, "highest_NQR_line_MHz": 0.653}}}, "ground_state": {"method": "r²SCAN", "program": "dft", "energy_above_hull_meV_per_atom": 118, "magnetic_order": "none"}, "notes_on_the_results": {"notes": ["By Löwdin's projections, Bi's p orbital along the axis of Vzz holds 0.52 electrons, and the two across it 0.50 each on average. These counts move charge from anions to cations, so they compare only between sites with like neighbours, and to about 0.03 electron. In our tests an imbalance of under 0.2 electron followed the gradient poorly.", "The remaining notes are on the crystal's structure and ground state.", "The ground state's band edges weren't searched for again with spin–orbit coupling, so its gap with that may be too wide.", "Without spin–orbit coupling, a wide gap in r²SCAN of an oxide of Bi is typically within about 10% of the measured edge of absorption."]}, "run_times": {"this_property": ["r²SCAN single point with electric field gradients (80 atoms, 32 k-points, 800 eV cutoff): 83 s on 16 vCPUs (Intel Xeon).", "r²SCAN single point (80 atoms, 32 k-points): 24 s on 16 vCPUs (AMD EPYC).", "Together these used 29 vCPU-minutes."]}}